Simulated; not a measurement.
{"material": "amorphous Pb₄₉Bi₂₈Ga₂₃ oxide", "family": "optical oxide films and glasses", "design": {"base": "Pb", "second": "Ga", "second_percent": 23, "third": "Bi", "third_percent": 28, "fourth": null, "fourth_percent": 0}, "nominal_atomic_percent": {"Bi": 12.42, "Ga": 10.2, "O": 55.65, "Pb": 21.73}, "method": "One cell of this glass, which learned potentials quenched from the melt and DFT then relaxed. One cell's values scatter about the glass's. Springs kept the hot anions from pairing. So fast a quench leaves more disorder than a real glass has, and the composition may really crystallise or unmix. VASP then calculated the cells in r²SCAN+rVV10 at one k-point, without spin. A cell counts as relaxed if no force is over 0.15 eV/Å. A learned potential proposes how the ions follow a strain or a field, and directions in which it slides are pinned. That can leave one cell's modulus a fifth too high. The moduli are Voigt's averages, an upper bound. Neighbours are counted within 1.32 times the cation's usual distance to its three nearest anions, and their means are over the cations. The mean bond length averages each kind of bond's median. The formation energy is from the elements' crystals and molecules, whose runs had their own cutoff and k-meshes, with no correction. The electrons' responses are plain r²SCAN's. The spectrum is of independent electrons on a finer mesh, with the empty bands raised by HSE06's shift. Tauc's line is fitted where α is 30,000 to 200,000 per cm, and no gap is given where it ends well below the cells' lowest transitions. The index is at 633 nm, from ε∞ in a finite field, with that spectrum's dispersion.", "check_against_measurements": {"summary": "Against measurements on dense films and bulk glasses of oxides and oxynitrides, this method's mean error, and its root-mean-square error in a change, were: density 1% low and 5% (45 cases); Young's modulus 18% low and 21% (29 cases); index 1% high and 3% (34 cases); dielectric constant κ 3% low and 37% (76 cases); Tauc gap 13% low and 23% (31 cases, and 1 with no value). Over amorphous materials of all sorts, they were 1% high and 2% for 50 bond lengths, and 1% high and 13% for 53 coordination numbers. No formation energy or thermal conductivity was compared.", "properties": {"density": {"bar": "met", "least_change_taken_as_resolved": "12%"}, "Young's modulus": {"bar": "missed, with an error in a change of 21% (23% among films), against a bar of 11% and 64% for predicting no change", "least_change_taken_as_resolved": "26%"}, "refractive index": {"bar": "missed, with an error in a change of 4.1% among films, against a bar of 3.5% and 19% for predicting no change", "least_change_taken_as_resolved": "7%"}, "dielectric constant κ": {"bar": "missed, with an error in a change of 37% (45% among films), against a bar of 15% and 90% for predicting no change", "least_change_taken_as_resolved": "57%"}, "Tauc gap": {"bar": "missed, with an error in a change of 23%, against a bar of 9% and 39% for predicting no change", "least_change_taken_as_resolved": "26%"}, "mean bond length": {"bar": "missed, with an error in a change of 2.7% among films, against a bar of 2% and 22% for predicting no change", "least_change_taken_as_resolved": "4%"}, "mean coordination number": {"bar": "missed, with an error in a change of 13% (15% among films), against a bar of 10% and 69% for predicting no change", "least_change_taken_as_resolved": "17%"}}}, "atoms_in_the_cell": {"Bi": 12, "Ga": 10, "O": 54, "Pb": 21}, "density_g_per_cm3": 8.068, "youngs_modulus_gpa": 43.132, "mean_coordination": 4.442, "mean_bond_length_angstrom": 2.219, "formation_energy_ev_per_atom": -1.421, "bulk_modulus_gpa": 32.016, "shear_modulus_gpa": 16.908, "failures": [], "structure_from_the_learned_potential": {"cubic_cell_side_angstrom": 12.281, "positions_angstrom": {"Bi": [[10.831, 1.558, 1.393], [8.942, 10.999, 2.787], [1.3, 7.553, 0.961], [9.062, 7.548, 1.515], [5.713, 8.11, 2.67], [6.832, 10.542, 12.266], [0.093, 2.318, 9.991], [10.06, 4.669, 11.879], [8.243, 2.651, 8.785], [5.275, 11.399, 3.511], [5.478, 9.819, 6.576], [8.794, 8.551, 5.33]], "Ga": [[7.677, 1.66, 0.837], [5.138, 5.231, 7.734], [2.068, 10.633, 7.977], [3.191, 0.075, 5.509], [8.723, 3.707, 3.02], [2.966, 5.829, 5.247], [3.093, 7.579, 7.967], [2.412, 3.186, 4.521], [6.754, 5.28, 0.847], [3.55, 5.889, 2.274]], "O": [[1.992, 12.02, 6.792], [6.555, 3.096, 0.691], [6.88, 0.021, 1.14], [5.607, 4.013, 6.409], [3.551, 7.04, 3.825], [10.197, 3.666, 4.125], [8.384, 5.114, 1.793], [2.15, 2.149, 10.535], [1.169, 3.994, 8.589], [4.922, 11.752, 6.045], [8.714, 1.955, 2.38], [7.458, 11.699, 10.558], [11.935, 4.218, 10.893], [1.349, 6.734, 5.372], [9.231, 1.586, 12.125], [2.541, 10.804, 9.754], [10.974, 4.092, 1.377], [3.998, 6.445, 6.741], [0.265, 10.218, 8.021], [3.406, 2.121, 1.185], [6.214, 2.235, 9.811], [2.028, 11.488, 0.312], [8.633, 2.903, 6.661], [10.497, 9.066, 6.662], [7.364, 0.876, 7.818], [10.673, 11.714, 1.893], [7.176, 3.709, 4.028], [3.401, 7.384, 1.017], [3.428, 1.803, 5.051], [11.817, 1.094, 11.723], [1.31, 9.152, 2.387], [6.462, 5.304, 11.286], [7.066, 7.266, 0.907], [7.655, 8.653, 3.369], [10.079, 6.758, 12.068], [3.975, 4.501, 8.954], [3.135, 9.273, 7.214], [4.046, 7.538, 9.557], [6.612, 6.104, 8.262], [9.827, 1.273, 9.097], [3.19, 11.498, 3.79], [10.058, 9.687, 4.061], [5.229, 5.12, 1.934], [8.675, 9.814, 0.934], [7.634, 10.165, 6.071], [0.941, 3.104, 3.451], [1.382, 6.911, 8.347], [5.332, 10.045, 1.855], [2.111, 4.224, 6.077], [10.145, 0.09, 5.894], [3.681, 4.517, 3.98], [5.115, 9.472, 4.529], [1.556, 8.625, 11.401], [1.93, 5.252, 1.696]], "Pb": [[5.813, 0.169, 9.229], [0.314, 5.383, 6.922], [6.093, 5.397, 4.746], [11.699, 10.725, 5.629], [11.866, 4.933, 3.291], [1.437, 3.178, 1.071], [11.545, 8.406, 8.519], [10.649, 2.361, 5.961], [3.677, 9.141, 11.134], [3.43, 0.708, 11.729], [5.095, 2.77, 2.499], [6.434, 7.185, 10.073], [2.924, 2.771, 7.912], [0.672, 10.717, 11.007], [2.174, 8.724, 4.524], [4.997, 3.606, 11.05], [9.024, 11.559, 7.627], [1.961, 5.415, 10.113], [6.722, 2.1, 5.697], [1.209, 11.394, 2.358], [9.815, 12.127, 10.828]]}}, "structure_relaxed_by_dft": {"cubic_cell_side_angstrom": 12.012, "positions_angstrom": {"Bi": [[10.506, 1.682, 1.758], [8.945, 10.667, 2.78], [0.744, 7.603, 0.689], [8.888, 7.307, 1.425], [5.801, 7.513, 3.019], [6.609, 10.009, 0.066], [0.086, 2.25, 9.837], [9.68, 4.448, 11.515], [7.907, 2.62, 8.659], [5.404, 10.848, 3.425], [5.471, 9.585, 6.631], [8.797, 8.308, 5.301]], "Ga": [[7.272, 1.547, 0.992], [5.1, 5.111, 7.429], [2.176, 10.492, 7.741], [3.238, 0.056, 5.239], [8.195, 3.721, 3.062], [2.924, 5.672, 4.876], [3.087, 7.348, 7.645], [2.083, 3.036, 4.246], [6.474, 5.179, 0.678], [3.135, 5.966, 1.899]], "O": [[1.956, 11.812, 6.484], [6.264, 3.048, 0.609], [6.461, 11.864, 1.167], [6.089, 3.659, 6.857], [3.491, 6.985, 3.464], [9.739, 3.683, 4.098], [8.106, 4.952, 1.626], [2.145, 2.126, 10.497], [1.06, 3.679, 8.362], [4.919, 11.513, 5.94], [7.989, 1.914, 2.676], [7.34, 11.225, 10.391], [11.589, 4.213, 10.524], [1.304, 6.56, 5.092], [8.951, 1.511, 0.169], [2.753, 10.902, 9.428], [10.718, 4.002, 1.278], [3.971, 6.233, 6.361], [0.401, 10.016, 7.978], [3.116, 1.9, 1.512], [6.061, 2.036, 9.778], [2.18, 11.077, 0.272], [8.607, 2.739, 6.477], [10.354, 8.922, 6.696], [7.172, 0.825, 7.611], [10.644, 11.407, 1.77], [6.863, 4.257, 4.217], [2.845, 7.227, 0.452], [3.329, 1.822, 4.791], [11.89, 1.589, 0.118], [1.13, 9.032, 2.207], [6.358, 5.19, 10.813], [6.827, 7.134, 0.89], [7.686, 8.584, 3.323], [9.686, 6.564, 11.583], [3.851, 4.417, 8.594], [3.152, 9.071, 6.967], [3.979, 7.297, 9.271], [6.486, 6.26, 7.785], [9.558, 1.383, 9.211], [3.307, 11.115, 3.615], [10.126, 9.344, 3.967], [4.763, 5.127, 1.473], [8.581, 9.535, 0.86], [7.616, 9.963, 6.004], [0.542, 3.009, 3.281], [1.374, 6.696, 8.052], [5.203, 9.298, 1.97], [2.051, 4.064, 5.857], [9.971, 0.044, 5.642], [3.145, 4.406, 3.475], [5.134, 9.016, 4.647], [1.226, 8.69, 10.697], [1.282, 5.734, 1.819]], "Pb": [[5.642, 0.016, 9.1], [0.263, 5.239, 6.641], [7.973, 4.901, 6.01], [11.631, 10.446, 5.567], [11.454, 5.049, 3.161], [1.418, 3.265, 0.772], [11.502, 8.173, 8.634], [10.602, 2.223, 5.655], [3.459, 8.897, 10.972], [3.561, 0.69, 11.728], [4.834, 2.976, 2.643], [6.302, 7.142, 9.747], [2.874, 2.6, 7.594], [0.791, 10.92, 10.509], [2.127, 8.614, 4.249], [4.775, 3.542, 10.79], [8.948, 11.277, 7.485], [1.966, 5.266, 9.84], [6.576, 1.869, 5.535], [1.186, 11.312, 2.216], [9.499, 11.809, 10.831]]}}, "run_times": ["melt and quench on the learned potential PET-MAD-S 1.6 (with VASP's single points, to correct its pressure), 6 runs (97 to 99 atoms): 6,489 to 8,166 s each on 4 vCPUs (AMD EPYC).", "r²SCAN+rVV10 relaxation in VASP, 6 runs (97 to 99 atoms): 2,520 to 9,710 s each on 16 vCPUs (AMD EPYC, Intel Xeon).", "r²SCAN response to a field in VASP, 3 runs (97 to 99 atoms): 2,571 to 4,457 s each on 16 vCPUs (AMD EPYC, Intel Xeon).", "r²SCAN response to a field in VASP (again, by damped steps, as the Born charges had missed their sum rule), with no result, 2 runs: 5,114 to 7,546 s each on 16 vCPUs (AMD EPYC).", "r²SCAN+rVV10 elastic constants in VASP, 6 runs (97 to 99 atoms): 2,502 to 3,547 s each on 16 vCPUs (AMD EPYC, Intel Xeon).", "HSE06 levels in VASP, 4 runs (97 to 99 atoms): 284 to 557 s each on 16 vCPUs (AMD EPYC).", "r²SCAN optical spectrum in VASP, 4 runs (97 to 99 atoms): 820 to 1,551 s each on 16 vCPUs (AMD EPYC, Intel Xeon).", "r²SCAN response to a field in VASP (again, by damped steps, as the Born charges had missed their sum rule) (97 atoms): 2,926 s on 16 vCPUs (Intel Xeon).", "r²SCAN+rVV10 force constants in VASP, 2 runs (97 to 99 atoms): 1,605 to 1,966 s each on 16 vCPUs (AMD EPYC).", "r²SCAN response to a field in VASP, with no result: 20,868 s on 16 vCPUs (AMD EPYC)."]}